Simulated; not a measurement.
{"formula": "Zr6Al2P", "space_group": "P-62m", "property": "electric field gradients and quadrupole couplings", "method": {"name": "r²SCAN", "program": "dft", "known_error": "In our tests on 74 crystals, 83 quadrupole couplings of various elements lay typically 10% from the measured ones, and within 25% four times in five, though small ones can be far off."}, "notes": ["The gradients are for atoms at rest. Vzz is the tensor's principal value of largest size. A coupling is the size of eQVzz/h, for the isotope's tabulated quadrupole moment Q (Stone, IAEA, INDC(NDS)-0833, 2021). A site's number counts its element's sites in the structure's order."], "caution": "Some of these results are doubtful; see the notes after them.", "structure": {"cell": {"a": 7.582, "c": 3.7}, "sites": [["Zr", "3f", 0.2543, 0, 0], ["Zr", "3g", 0.6051, 0, 0.5], ["Al", "2c", "1/3", "2/3", 0], ["P", "1b", 0, 0, 0.5]], "relaxed_in": "r²SCAN", "starting_structure": "a calculated one from the Alexandria database"}, "values": {"sites": {"Zr1": {"Vzz_1e21_V_per_m2": -1.86, "asymmetry": 0.73, "isotope": "91Zr", "quadrupole_coupling_size_MHz": 7.9, "highest_NQR_line_MHz": 2.18}, "Zr2": {"Vzz_1e21_V_per_m2": -6.81, "asymmetry": 0.41, "isotope": "91Zr", "quadrupole_coupling_size_MHz": 29.0, "highest_NQR_line_MHz": 8.42}, "Al": {"Vzz_1e21_V_per_m2": 2.75, "asymmetry": 0.0, "Vzz_axis": "along c", "isotope": "27Al", "quadrupole_coupling_size_MHz": 9.74, "highest_NQR_line_MHz": 2.92}, "P": {"Vzz_1e21_V_per_m2": -2.31, "asymmetry": 0.0}}}, "ground_state": {"method": "r²SCAN", "program": "dft", "energy_above_hull_meV_per_atom": 15, "magnetic_order": "none"}, "notes_on_the_results": {"notes": ["By Löwdin's projections, Al's p orbital along the axis of Vzz holds 0.75 electrons, and the two across it 0.92 each on average. These counts move charge from anions to cations, so they compare only between sites with like neighbours, and to about 0.03 electron. In our tests an imbalance of under 0.2 electron followed the gradient poorly.", "At Zr1, Zr2 and P, a coarser mesh of k-points may change the gradient by up to a quarter, or by 0.04 × 10²¹ V/m² where it is small."]}, "run_times": {"this_property": ["r²SCAN single point with electric field gradients (9 atoms, 2,662 k-points): 17 s on 16 vCPUs (AMD EPYC).", "r²SCAN single point with electric field gradients (9 atoms, 1,377 k-points): 31 s on 4 vCPUs (AMD EPYC).", "r²SCAN single point (9 atoms, 637 k-points): 21 s on 4 vCPUs (AMD EPYC).", "Together these used 8.0 vCPU-minutes."]}}